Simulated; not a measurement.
{"material": "monolayer WSSe (Se side down) on Bi(01-12)", "family": "contacts to monolayer semiconductors", "design": {"channel": "Se-down-WSSe", "contact": "Bi", "face": "(01-12)"}, "system": "monolayer WSSe (Se side down) on Bi(01-12)", "channel": "WSSe (Se side down)", "contact": "Bi", "contact_structure": "arsenic type", "contact_face": "(01-12)", "method": "One unstrained sheet on a slab of the contact, relaxed in r²SCAN+rVV10 by our DFT code, with 0.1 eV of Gaussian smearing, from a structure that the learned potential PET-MAD had chosen and relaxed. The Fermi level and the electrostatic potential are from r²SCAN+rVV10 single points in our DFT code. The work of separation is from r²SCAN+rVV10 single points on the whole and its two parts, in our DFT code. The free sheet's HSE06 band edges, from our DFT code, with corrections for spin–orbit coupling and the k-mesh from r²SCAN+rVV10 in VASP 6.6.1 (our patched build), are placed by the electrostatic potential at the sheet's innermost atoms. The values are the cells' weighted mean.", "check_against_measurements": {"summary": "Against published spectra of 18 monolayers on clean conductors (such as those of Bruix et al.), hole barriers were 0.20 eV off (root mean square, and 0.64 at worst), and the change from one channel to another 0.13 eV off, while three monolayer transistors' electron barriers (Xing et al. and Liu et al.) were 0.16 to 0.63 eV under the calculated ones. The change from one contact to another is much less sure: in those spectra it was 0.23 eV off, no better than predicting no change (0.20), and in devices, mostly of thicker flakes that were calculated as one sheet, it was 0.34 eV off against 0.42, a gain that rests on one laboratory's series, with only 5 of 14 large calculated changes measured at half their size or more. One more measured contact gave no result, as its relaxation didn't settle. A later comparison, with one spectrum each of MoSSe, WSSe, PtTe₂, phosphorene, arsenene and PbI₂ (such as that of Sakano et al.), was worse: their hole barriers were 0.38 eV off (0.73 for phosphorene), and a change of channel 0.41 eV, against 0.73 for predicting none. Beyond those, only the dichalcogenides of Mo and W, PtSe₂, InSe and GaSe were compared. The other properties, the metallic compounds and most of the other contacts weren't.", "properties": {"electron barrier": {"bar": "missed, with an error of 0.23 eV in a change of contact in spectra, against 0.20 for predicting no change, though it met the bar in devices and, over all the spectra, for a change of channel", "least_change_taken_as_resolved": "0.45 eV"}, "hole barrier": {"bar": "missed, with an error of 0.23 eV in a change of contact in spectra, against 0.20 for predicting no change, though it met the bar in devices and, over all the spectra, for a change of channel", "least_change_taken_as_resolved": "0.45 eV"}}, "failed": {"a barrier's change between two contacts, against spectra": "an error in a change of 0.23 eV, against a bar of 0.40 and 0.20 for predicting no change, though it beat that against devices"}}, "limits": "This is an ideal, clean and static contact to an undoped sheet, unlike a metal that is evaporated straight onto one. The free sheet's edges are moved rigidly, which leaves out the contact's screening of the gap and the mixing of their states. Barriers read from transistors can be far lower. Only pure Fe, Co and Ni have spin, and no charge density wave is looked for, though a contact's free top layer can relax into one. The sheet can shift one thin slab's work function by up to about 0.3 eV.", "notes": ["its edges are moved with the potential at its middle, so once carriers enter a band that lies on one side, the barriers can be off by about 0.3 eV"], "definitions": "The electron barrier is the sheet's conduction edge less the Fermi level, and the hole barrier the Fermi level less its valence edge. The spacing is between the two facing planes of atoms. The work of separation parts the two without letting either relax.", "free_sheet": {"structure": "Janus 2H", "lattice_A": [3.233, 3.233], "ionisation_energy_eV": 5.216, "electron_affinity_eV": 3.286}, "values": {"electron_barrier_eV": 0.92, "hole_barrier_eV": 1.01, "work_function_of_slab_underside_eV": 4.207, "vacuum_level_change_on_adding_sheet_eV": 0.726, "rigid_work_of_separation_J_per_m2": 0.336, "spacing_between_outer_planes_A": 3.464}, "cells": [{"contact_thickness": "6 planes", "contact_strains": [0.0373, -0.0321], "area_A2": 108.62, "weight": 0.5, "values": {"electron_barrier_eV": 1.093, "hole_barrier_eV": 0.837, "work_function_of_slab_underside_eV": 4.33, "vacuum_level_change_on_adding_sheet_eV": 0.778, "rigid_work_of_separation_J_per_m2": 0.337, "spacing_between_outer_planes_A": 3.546}, "largest_force_eV_per_A": 0.028, "structure_from_learned_potential": {"cell_A": [[6.466, 0.0, 0.0], [-3.233, 16.799, 0.0], [0.0, 0.0, 27.255]], "symbols": ["W", "S", "Se", "W", "S", "Se", "W", "S", "Se", "W", "S", "Se", "W", "S", "Se", "W", "S", "Se", "W", "S", "Se", "W", "S", "Se", "W", "S", "Se", "W", "S", "Se", "W", "S", "Se", "W", "S", "Se", "Bi", "Bi", "Bi", "Bi", "Bi", "Bi", "Bi", "Bi", "Bi", "Bi", "Bi", "Bi", "Bi", "Bi", "Bi", "Bi", "Bi", "Bi", "Bi", "Bi", "Bi", "Bi", "Bi", "Bi", "Bi", "Bi", "Bi", "Bi", "Bi", "Bi"], "positions_A": [[6.072, 0.085, 18.66], [6.068, 1.952, 20.186], [6.07, 1.951, 16.955], [9.306, 0.084, 18.665], [9.305, 1.954, 20.188], [9.3, 1.948, 16.964], [7.685, 2.884, 18.659], [7.689, 4.739, 20.205], [7.693, 4.766, 16.982], [6.072, 5.686, 18.685], [6.07, 7.538, 20.239], [6.07, 7.572, 17.016], [4.452, 8.486, 18.718], [4.455, 10.351, 20.254], [4.462, 10.354, 17.03], [10.92, 2.887, 18.654], [10.922, 4.738, 20.203], [10.926, 4.77, 16.973], [9.308, 5.686, 18.684], [9.303, 7.537, 20.239], [9.302, 7.569, 17.01], [7.687, 8.485, 18.72], [7.691, 10.351, 20.255], [7.692, 10.354, 17.031], [6.073, 11.285, 18.726], [6.072, 13.166, 20.237], [6.07, 13.134, 17.013], [4.453, 14.084, 18.696], [4.454, 15.966, 20.203], [4.463, 15.934, 16.978], [9.306, 11.287, 18.722], [9.304, 13.165, 20.235], [9.305, 13.136, 17.003], [7.689, 14.084, 18.693], [7.69, 15.964, 20.202], [7.692, 15.933, 16.971], [3.539, 3.59, 13.432], [0.317, 0.229, 13.431], [3.51, 10.295, 13.429], [0.339, 6.924, 13.428], [0.307, 13.666, 13.427], [0.424, 10.67, 13.461], [3.706, 7.299, 13.46], [3.709, 0.594, 13.478], [3.679, 14.03, 13.455], [0.451, 3.931, 13.465], [3.409, 0.183, 10.303], [3.409, 13.622, 10.303], [3.409, 6.902, 10.303], [0.176, 3.543, 10.303], [0.176, 10.262, 10.303], [0.399, 7.134, 10.235], [3.632, 3.774, 10.235], [0.399, 13.854, 10.235], [3.632, 10.494, 10.235], [0.399, 0.414, 10.235], [0.352, 13.805, 7.0], [3.585, 10.445, 7.0], [3.585, 3.726, 7.0], [0.352, 0.366, 7.0], [0.352, 7.085, 7.0], [0.575, 3.957, 7.149], [3.808, 0.597, 7.149], [0.575, 10.677, 7.149], [3.808, 7.317, 7.149], [-2.658, 14.037, 7.149]]}, "structure_after_dft": {"cell_A": [[6.466, 0.0, 0.0], [-3.233, 16.799, 0.0], [0.0, 0.0, 27.255]], "symbols": ["W", "S", "Se", "W", "S", "Se", "W", "S", "Se", "W", "S", "Se", "W", "S", "Se", "W", "S", "Se", "W", "S", "Se", "W", "S", "Se", "W", "S", "Se", "W", "S", "Se", "W", "S", "Se", "W", "S", "Se", "Bi", "Bi", "Bi", "Bi", "Bi", "Bi", "Bi", "Bi", "Bi", "Bi", "Bi", "Bi", "Bi", "Bi", "Bi", "Bi", "Bi", "Bi", "Bi", "Bi", "Bi", "Bi", "Bi", "Bi", "Bi", "Bi", "Bi", "Bi", "Bi", "Bi"], "positions_A": [[6.074, 0.087, 18.65], [6.07, 1.951, 20.18], [6.072, 1.956, 16.943], [9.307, 0.087, 18.657], [9.306, 1.954, 20.183], [9.302, 1.954, 16.953], [7.687, 2.887, 18.656], [7.69, 4.74, 20.204], [7.692, 4.768, 16.973], [6.074, 5.687, 18.681], [6.07, 7.54, 20.233], [6.073, 7.568, 17.004], [4.454, 8.485, 18.707], [4.456, 10.352, 20.24], [4.46, 10.352, 17.01], [10.921, 2.887, 18.651], [10.924, 4.738, 20.2], [10.925, 4.769, 16.965], [9.307, 5.686, 18.682], [9.306, 7.539, 20.232], [9.301, 7.566, 17.002], [7.688, 8.486, 18.713], [7.692, 10.354, 20.244], [7.69, 10.35, 17.016], [6.074, 11.286, 18.713], [6.071, 13.168, 20.224], [6.072, 13.137, 16.998], [4.454, 14.087, 18.681], [4.455, 15.966, 20.191], [4.461, 15.94, 16.959], [9.307, 11.286, 18.706], [9.306, 13.165, 20.219], [9.302, 13.137, 16.986], [7.689, 14.086, 18.682], [7.692, 15.965, 20.191], [7.689, 15.937, 16.957], [3.481, 3.537, 13.436], [0.26, 0.179, 13.44], [3.48, 10.255, 13.433], [0.266, 6.882, 13.433], [0.248, 13.628, 13.43], [0.449, 10.604, 13.375], [3.702, 7.232, 13.382], [3.703, 0.52, 13.381], [3.697, 13.959, 13.377], [0.454, 3.863, 13.379], [3.409, 0.183, 10.263], [3.409, 13.622, 10.263], [3.409, 6.902, 10.263], [0.176, 3.543, 10.263], [0.176, 10.262, 10.263], [0.399, 7.134, 10.292], [3.632, 3.774, 10.292], [0.399, 13.854, 10.292], [3.632, 10.494, 10.292], [0.399, 0.414, 10.292], [0.352, 13.805, 7.15], [3.585, 10.445, 7.15], [3.585, 3.726, 7.15], [0.352, 0.366, 7.15], [0.352, 7.085, 7.15], [0.575, 3.957, 7.129], [3.808, 0.597, 7.129], [0.575, 10.677, 7.129], [3.808, 7.317, 7.129], [-2.658, 14.037, 7.129]]}}, {"contact_thickness": "8 planes", "contact_strains": [0.0373, -0.0321], "area_A2": 108.62, "weight": 0.5, "values": {"electron_barrier_eV": 0.748, "hole_barrier_eV": 1.182, "work_function_of_slab_underside_eV": 4.085, "vacuum_level_change_on_adding_sheet_eV": 0.673, "rigid_work_of_separation_J_per_m2": 0.335, "spacing_between_outer_planes_A": 3.382}, "largest_force_eV_per_A": 0.017, "structure_from_learned_potential": {"cell_A": [[6.466, 0.0, 0.0], [-3.233, 16.799, 0.0], [0.0, 0.0, 30.426]], "symbols": ["W", "S", "Se", "W", "S", "Se", "W", "S", "Se", "W", "S", "Se", "W", "S", "Se", "W", "S", "Se", "W", "S", "Se", "W", "S", "Se", "W", "S", "Se", "W", "S", "Se", "W", "S", "Se", "W", "S", "Se", "Bi", "Bi", "Bi", "Bi", "Bi", "Bi", "Bi", "Bi", "Bi", "Bi", "Bi", "Bi", "Bi", "Bi", "Bi", "Bi", "Bi", "Bi", "Bi", "Bi", "Bi", "Bi", "Bi", "Bi", "Bi", "Bi", "Bi", "Bi", "Bi", "Bi", "Bi", "Bi", "Bi", "Bi", "Bi", "Bi", "Bi", "Bi", "Bi", "Bi"], "positions_A": [[-0.49, 2.145, 21.87], [-0.492, 3.998, 23.42], [-0.495, 4.027, 20.195], [2.741, 2.145, 21.87], [2.739, 3.999, 23.421], [2.74, 4.027, 20.198], [1.123, 4.945, 21.899], [1.126, 6.816, 23.426], [1.13, 6.806, 20.2], [-0.49, 7.745, 21.891], [-0.492, 9.627, 23.396], [-0.493, 9.588, 20.166], [-2.108, 10.542, 21.853], [-2.108, 12.421, 23.363], [-2.104, 12.393, 20.136], [4.357, 4.944, 21.9], [4.359, 6.816, 23.426], [4.362, 6.805, 20.204], [2.742, 7.744, 21.892], [2.741, 9.628, 23.396], [2.74, 9.59, 20.172], [1.123, 10.542, 21.854], [1.124, 12.421, 23.363], [1.13, 12.396, 20.138], [-0.493, 13.343, 21.825], [-0.496, 15.205, 23.358], [-0.495, 15.215, 20.131], [-2.11, 16.145, 21.832], [-2.108, 17.993, 23.386], [-2.104, 18.032, 20.158], [2.742, 13.342, 21.827], [2.74, 15.205, 23.358], [2.736, 15.215, 20.135], [1.121, 16.142, 21.835], [1.125, 17.994, 23.386], [1.128, 18.029, 20.165], [3.462, 3.502, 16.616], [0.209, 0.154, 16.616], [3.448, 10.236, 16.615], [0.195, 6.868, 16.619], [0.214, 13.594, 16.618], [0.366, 10.54, 16.646], [3.581, 7.178, 16.647], [3.596, 0.446, 16.648], [3.603, 13.9, 16.654], [0.382, 3.808, 16.65], [3.409, 0.183, 13.618], [3.409, 13.622, 13.618], [3.409, 6.902, 13.618], [0.176, 3.543, 13.618], [0.176, 10.262, 13.618], [0.399, 7.134, 13.583], [3.632, 3.774, 13.583], [0.399, 13.854, 13.583], [3.632, 10.494, 13.583], [0.399, 0.414, 13.583], [0.352, 13.805, 10.034], [3.585, 10.445, 10.034], [3.585, 3.726, 10.034], [0.352, 0.366, 10.034], [0.352, 7.085, 10.034], [0.575, 3.957, 10.081], [3.808, 0.597, 10.081], [0.575, 10.677, 10.081], [3.808, 7.317, 10.081], [-2.658, 14.037, 10.081], [0.528, 10.628, 7.061], [3.761, 7.268, 7.061], [3.761, 0.548, 7.061], [3.761, 13.988, 7.061], [0.528, 3.908, 7.061], [0.751, 0.78, 7.0], [0.751, 14.22, 7.0], [0.751, 7.5, 7.0], [3.984, 4.14, 7.0], [3.984, 10.86, 7.0]]}, "structure_after_dft": {"cell_A": [[6.466, 0.0, 0.0], [-3.233, 16.799, 0.0], [0.0, 0.0, 30.426]], "symbols": ["W", "S", "Se", "W", "S", "Se", "W", "S", "Se", "W", "S", "Se", "W", "S", "Se", "W", "S", "Se", "W", "S", "Se", "W", "S", "Se", "W", "S", "Se", "W", "S", "Se", "W", "S", "Se", "W", "S", "Se", "Bi", "Bi", "Bi", "Bi", "Bi", "Bi", "Bi", "Bi", "Bi", "Bi", "Bi", "Bi", "Bi", "Bi", "Bi", "Bi", "Bi", "Bi", "Bi", "Bi", "Bi", "Bi", "Bi", "Bi", "Bi", "Bi", "Bi", "Bi", "Bi", "Bi", "Bi", "Bi", "Bi", "Bi", "Bi", "Bi", "Bi", "Bi", "Bi", "Bi"], "positions_A": [[-0.489, 2.143, 21.905], [-0.492, 4.0, 23.453], [-0.506, 4.024, 20.231], [2.74, 2.144, 21.897], [2.732, 3.996, 23.45], [2.741, 4.023, 20.215], [1.122, 4.944, 21.92], [1.128, 6.814, 23.447], [1.123, 6.804, 20.211], [-0.489, 7.742, 21.919], [-0.493, 9.63, 23.42], [-0.502, 9.584, 20.193], [-2.113, 10.542, 21.878], [-2.109, 12.422, 23.386], [-2.107, 12.392, 20.154], [4.351, 4.942, 21.936], [4.355, 6.82, 23.454], [4.365, 6.798, 20.234], [2.74, 7.744, 21.909], [2.734, 9.628, 23.415], [2.739, 9.592, 20.183], [1.12, 10.545, 21.87], [1.125, 12.421, 23.382], [1.126, 12.401, 20.149], [-0.492, 13.343, 21.848], [-0.497, 15.202, 23.384], [-0.495, 15.216, 20.148], [-2.111, 16.143, 21.858], [-2.106, 17.988, 23.416], [-2.11, 18.029, 20.178], [2.742, 13.344, 21.847], [2.739, 15.204, 23.384], [2.733, 15.221, 20.156], [1.119, 16.144, 21.864], [1.123, 17.993, 23.419], [1.131, 18.034, 20.196], [3.442, 3.491, 16.381], [0.17, 0.144, 16.38], [3.43, 10.235, 16.377], [0.167, 6.854, 16.382], [0.194, 13.585, 16.377], [0.385, 10.55, 16.804], [3.568, 7.194, 16.8], [3.575, 0.447, 16.806], [3.609, 13.906, 16.81], [0.399, 3.806, 16.804], [3.409, 0.183, 13.789], [3.409, 13.622, 13.789], [3.409, 6.902, 13.789], [0.176, 3.543, 13.789], [0.176, 10.262, 13.789], [0.399, 7.134, 13.357], [3.632, 3.774, 13.357], [0.399, 13.854, 13.357], [3.632, 10.494, 13.357], [0.399, 0.414, 13.357], [0.352, 13.805, 9.81], [3.585, 10.445, 9.81], [3.585, 3.726, 9.81], [0.352, 0.366, 9.81], [0.352, 7.085, 9.81], [0.575, 3.957, 10.277], [3.808, 0.597, 10.277], [0.575, 10.677, 10.277], [3.808, 7.317, 10.277], [-2.658, 14.037, 10.277], [0.528, 10.628, 7.27], [3.761, 7.268, 7.27], [3.761, 0.548, 7.27], [3.761, 13.988, 7.27], [0.528, 3.908, 7.27], [0.751, 0.78, 6.789], [0.751, 14.22, 6.789], [0.751, 7.5, 6.789], [3.984, 4.14, 6.789], [3.984, 10.86, 6.789]]}}], "notes_on_the_results": {"notes": ["in the first cell, the slab no longer has its crystal's structure, since two of its planes that were built 0.21 Å apart are now nearly level (0.03 Å apart)", "in the second cell, the slab no longer has its crystal's structure, since two of its planes that were built 0.21 Å apart have changed places, and lie 0.47 Å apart", "the sheet is polar, so its ionisation energy and affinity are those of the side that faces the contact; on the free sheet's far side the vacuum level differs from that side's by +0.71 eV, in r²SCAN+rVV10"]}, "run_times": ["starting structure from the learned potential PET-MAD, 2 runs (66 to 76 atoms): 44 to 51 s each on 16 vCPUs (AMD EPYC).", "r²SCAN+rVV10 relaxation in our DFT code, 2 runs (66 to 76 atoms): 1,431 to 1,542 s each on 16 vCPUs (AMD EPYC, Intel Xeon).", "r²SCAN+rVV10 single point in our DFT code (66 atoms): 188 s on 16 vCPUs (Intel Xeon).", "r²SCAN+rVV10 single points on the whole and its two parts in our DFT code, 2 runs (66 to 76 atoms): 245 to 635 s each on 16 vCPUs (Intel Xeon).", "r²SCAN+rVV10 single point in our DFT code (76 atoms): 120 s on 60 vCPUs (AMD EPYC)."]}